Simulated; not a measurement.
{"reaction": "[TeOF₂(OH)₃]⁻ + HF ⇌ [TeOF₃(OH)₂]⁻ + H₂O", "what": "Exchange of hydroxide, oxide or water for HF, to give Te(VI) with 3 × fluoride, at a net charge of −1", "ligand": {"name": "fluoride", "as_a_neutral_molecule": "HF", "SMILES_without_its_movable_protons,_and_with_its_donors_numbered": "[F-:1]"}, "about": "An equilibrium in water at 25 °C and infinite dilution, of the sort that decides what wet etches, cleans and polishes dissolve and keep in solution. A complex here has one central atom, and is given in its lowest form found, with whatever number of bound waters that has. Ions and ligands are crossed to fill series, so many of these species would really precipitate, polymerise or react further, or form too slowly to be seen, and none of that is considered.", "series": ["Exchange of hydroxide, oxide or water for HF, to give M(VI) with 3 × fluoride, at a net charge of −1", "Exchange of hydroxide, oxide or water for L, with a charge of 0, to give Te(VI) with 3 × L, at a net charge of −1", "Exchange of hydroxide, oxide or water for HF, to give Te(VI) with n × fluoride, at a net charge of −1", "Exchange of hydroxide, oxide or water for HF, to give Te(VI) with 3 × fluoride, at a net charge of q"], "method": {"solvent": "There are two models of the water, both inside a continuum. The fuller one gives each solute 12 explicit outer waters, beyond any that are bound to its centre. The other has no outer waters. The continuum has no hydrogen bonds, and hydrates small or highly charged ions too weakly, so without outer waters a reaction that neutralises charge is often too favourable by many powers of ten.", "structures": "The learned potential OrbMol-v2, with a cheap continuum and corrections from DFT, searched the number of bound waters, the donors, the protons' places, the shape and the conformation. The lowest forms were then relaxed in B3LYP-D4 by PySCF, in C-PCM water with SMD's radii, with def2-SVP on H to F, def2-TZVP on heavier atoms (less the main groups' f functions), and diffuse functions on N, chalcogens and halogens. They were ranked by their free energy in ωB97M-V, the main method, less 8 kJ/mol for each bound water, which is our estimate of its gain from outer waters. The lowest was given outer waters, as were any close second and any likely form with one or two more bound waters, which may last only among outer ones. The lowest of those was then taken, by that method and the potential's vibrations, or by DFT's own where those were in doubt. It's used in every method. The model with no outer waters uses the form from which that cluster was begun, which needn't be its own lowest. Except under its clusters, a species is described below as it is with no outer waters.", "outer_waters": "The learned potential searched about 250 arrangements of the outer waters on that form, and B3LYP-D4 relaxed the whole of the likeliest cluster in which the solute keeps its protons and ligands. Its vibrations are from one-sided differences of DFT's forces, less the potential's estimate of their anharmonic error. A solute X has the chemical potential of X(H₂O)₁₂, less that of (H₂O)₁₂ at a twelfth of the liquid's concentration. One minimum so stands for the liquid's many arrangements. Bound waters may come off as it relaxes, which leaves more than 12 outer ones, and those further ones are subtracted at water's own chemical potential. The solute's conformation isn't searched again among the waters, so it may keep an inner hydrogen bond that they would really open. A free ligand, or an ion with only water's ligands, usually has the mean of two or three independent searches. Any CCSD(T) value with outer waters is ωB97M-V's, plus what CCSD(T) changes in the reaction without them, in which each proton is for this counted as H₃O⁺ less H₂O. There is none if a species has another form among the waters.", "free_energies": "All methods share the terms for nuclear motion: a rigid rotor with B3LYP-D4's unscaled harmonic vibrations, from differences of its forces, with Grimme's free-rotor entropy for modes under about 100 cm⁻¹. Small imaginary wavenumbers, which waters' nearly free turns often give, count as real. The terms include the spin's multiplicity and the symmetry number, which for a complex and its clusters is that of its donors on the nearest ideal polyhedron, halved if it's chiral and its ligand isn't. A linear complex has the whole molecule's, if that is larger. Other forms, conformers and orbital degeneracy aren't counted. Solutes are at 1 mol/L, and water is the pure liquid.", "energies": "Final energies are single points by PySCF, in the def2-TZVPD basis with density fitting, in SMD's continuum of water at 25 °C, with SMD18's radii for Br and I and at least 2 Å for each metal. Elements past Kr have def2's scalar-relativistic core potentials, and there is no other relativity, no spin–orbit coupling and no counterpoise correction. The second continuum is C-PCM, with 1.2 times the van der Waals radii (1.32 Å for H, and at least 2.4 Å for metals) and no surface tensions. The values in a vacuum are on the same structures. There most ions with two or more negative charges don't bind their last electrons, which only the basis holds in. CCSD(T) is a composite estimate of its basis limit in a vacuum, with ωB97M-V's solvation energy added: Hartree–Fock in quadruple zeta, MP2's correlation extrapolated from triple and quadruple zeta (both by PySCF), and Psi4's DLPNO-CCSD(T) less its local MP2 in triple zeta, with its normal cut-offs, but for a tight one on pairs and looser ones on triples. The bases are jun-cc-pV(n+d)Z for H, B to F and Al to Cl, cc-pwCVnZ for the d block, and aug-cc-pwCVnZ less its highest diffuse shell for the heavier p block, with core potentials from Cu on. The d block's outer cores and the heavier p block's d shells are correlated, and other cores are frozen. On 14 small reactions of ours, the local approximation was 0.014 eV (0.6% of their mean size) from canonical CCSD(T) on average, and at most 0.04 eV (3%), and bound every complex a little too weakly.", "water": "With outer waters, a water molecule's chemical potential is the step from (H₂O)₁₂ to (H₂O)₁₃, by the means of about 16 searches of each. Without them, it's that of one molecule in the continuum, at 55.34 mol/L.", "properties": "Charges, spins and Wiberg's bond orders are of ωB97M-V's orbitals in SMD, in intrinsic atomic orbitals that are built on the free atoms' Hartree–Fock orbitals. The frontier levels are that calculation's too, where the lowest empty one is often a diffuse state, and the dipole is about the centre of mass.", "tests": "Of 464 species that were searched again with twice the starts, 13 came out over 14 kJ/mol lower with outer waters, which is 2.5 powers of ten in a constant, and 13 as much higher. The largest fall was 25 kJ/mol. Of 925 searches of outer waters on ions that had several, 1 ended over 25 kJ/mol above their middle one, or the lower of two. Such a stray is left out, but wouldn't be noticed in a complex with a ligand, which nearly always has only one. In 189 reactions with no outer waters, ωB97M-V/def2-QZVPPD was 2.9 kJ/mol from the main method on average (4.2% of their free energies' mean size). In 189 reactions with no outer waters, ωB97M-V by Psi4 was 0.9 kJ/mol from the main method on average (1.3% of their free energies' mean size).", "runs": "The runs below include those on rival forms, whose warnings needn't apply to the forms that are used."}, "results": [{"model": "with 12 outer waters", "equation": "[TeOF₂(OH)₃]⁻ + HF ⇌ [TeOF₃(OH)₂]⁻ + H₂O", "known_error": "We found too few measured constants of this sort to check it. As a rough guide, this is the check of our binding constants. Against 553 binding constants that were measured, or follow from measured constants, ωB97M-V's values with 12 outer waters were 2.5 powers of ten off on average (50% of their mean size), with a mean error of +1.8.", "scatter": "Independent searches of one solute's outer waters scatter by about 6 kJ/mol, which here is a standard deviation of about 1.5 in the value.", "log₁₀ K of exchange": {"ωB97M-V": 2.5, "PBE0-D3(BJ)": 2.3, "r²SCAN-D4": 2.4, "CCSD(T)": 2.2}, "agreement": "The 4 methods agree in sign, and span 0.3, or 12% of ωB97M-V's value. They share the structures and the model of the water, whose errors aren't in that spread."}, {"model": "with no outer waters", "equation": "[TeOF₂(OH)₃]⁻ + HF ⇌ [TeOF₃(OH)₂]⁻ + H₂O", "known_error": "We found too few measured constants of this sort to check it. As a rough guide, this is the check of our binding constants. Against 553 binding constants that were measured, or follow from measured constants, ωB97M-V's values with no outer waters were 9.3 powers of ten off on average (185% of their mean size), with a mean error of +9.3.", "log₁₀ K of exchange": {"ωB97M-V": 4.0, "PBE0-D3(BJ)": 3.9, "r²SCAN-D4": 4.7, "LC-ωPBE-D3(BJ)": 4.1, "CCSD(T)": 3.7}, "agreement": "The 5 methods agree in sign, and span 1.0, or 25% of ωB97M-V's value. They share the structures and the model of the water, whose errors aren't in that spread.", "in_another_continuum": {"ωB97M-V in C-PCM": 4.2}}], "free_energy's_parts_kJ_per_mol": {"ωB97M-V energy in a vacuum": -48.5, "ωB97M-V SMD solvation": 15.5, "B3LYP-D4 nuclear motion, with spin and symmetry": 10.0, "total with no outer waters": -23.0, "ωB97M-V change to the model with outer waters": 8.5, "total with 12 outer waters": -14.5}, "species": [{"species": "[TeOF₂(OH)₃]⁻", "spin": "singlet", "coordination_number": 6, "shape": "octahedral", "opposite_each_other": ["F and OH", "F and OH", "O and OH"], "bonds_to_the_centre": [{"donor": "F", "B3LYP-D4_lengths_Å": [1.991, 1.995], "ωB97M-V_bond_orders": [0.42, 0.41]}, {"donor": "O", "B3LYP-D4_lengths_Å": [1.837], "ωB97M-V_bond_orders": [0.99]}, {"donor": "OH", "B3LYP-D4_lengths_Å": [1.968, 1.976, 1.983], "ωB97M-V_bond_orders": [0.6, 0.59, 0.6]}], "ωB97M-V_charges_e": {"Te": 2.86, "F, on average": -0.65, "OH, on average": -0.48, "O": -1.11}, "most_positive_proton": {"on": "O", "ωB97M-V_charge_e": 0.416, "B3LYP-D4_bond_length_Å": 0.975}, "ωB97M-V_levels_eV": {"highest filled": -10.774, "lowest empty": -0.36}, "ωB97M-V_dipole_D": 9.2, "ωB97M-V_SMD_solvation_energy_kJ_per_mol": -297.3, "CCSD_T1_diagnostic": 0.0159, "B3LYP-D4_zero_point_energy_kJ_per_mol": 122.5, "symmetry_number": 1, "searched": {"relaxations by the learned potential": 264, "constitutions ranked by DFT": 9, "forms that DFT began to relax": 7}, "its_clusters_with_outer_waters": [{"hydrogen_bonds_given_to_the_outer_waters": 3, "hydrogen_bonds_taken_from_them": 5, "ωB97M-V_charge_on_them_e": -0.08, "B3LYP-D4_bonds_to_the_centre_Å": {"F": [1.98, 1.989], "O": [1.855], "OH": [1.957, 1.966, 1.968]}, "ωB97M-V_chemical_potential_less_that_with_no_outer_waters_kJ_per_mol": 11.5}]}, {"species": "HF", "spin": "singlet", "most_positive_proton": {"on": "F", "ωB97M-V_charge_e": 0.511, "B3LYP-D4_bond_length_Å": 0.936}, "ωB97M-V_most_negative_donor's_charge_e": -0.51, "ωB97M-V_levels_eV": {"highest filled": -14.327, "lowest empty": 2.126}, "ωB97M-V_dipole_D": 2.17, "ωB97M-V_SMD_solvation_energy_kJ_per_mol": -17.9, "CCSD_T1_diagnostic": 0.01, "B3LYP-D4_zero_point_energy_kJ_per_mol": 23.4, "symmetry_number": 1, "searched": {"relaxations by the learned potential": 88, "constitutions ranked by DFT": 1, "forms that DFT began to relax": 1}, "its_clusters_with_outer_waters": [{"hydrogen_bonds_given_to_the_outer_waters": 1, "hydrogen_bonds_taken_from_them": 2, "ωB97M-V_charge_on_them_e": 0.17, "ωB97M-V_chemical_potential_less_that_with_no_outer_waters_kJ_per_mol": -12.1}, {"hydrogen_bonds_given_to_the_outer_waters": 1, "hydrogen_bonds_taken_from_them": 1, "ωB97M-V_charge_on_them_e": 0.16, "ωB97M-V_chemical_potential_less_that_with_no_outer_waters_kJ_per_mol": -9.1}, {"hydrogen_bonds_given_to_the_outer_waters": 1, "hydrogen_bonds_taken_from_them": 2, "ωB97M-V_charge_on_them_e": 0.17, "ωB97M-V_chemical_potential_less_that_with_no_outer_waters_kJ_per_mol": -8.6}]}, {"species": "[TeOF₃(OH)₂]⁻", "spin": "singlet", "coordination_number": 6, "shape": "octahedral", "opposite_each_other": ["F and F", "F and OH", "O and OH"], "bonds_to_the_centre": [{"donor": "F", "B3LYP-D4_lengths_Å": [1.959, 1.973, 1.978], "ωB97M-V_bond_orders": [0.45, 0.43, 0.43]}, {"donor": "O", "B3LYP-D4_lengths_Å": [1.831], "ωB97M-V_bond_orders": [1.02]}, {"donor": "OH", "B3LYP-D4_lengths_Å": [1.963, 1.968], "ωB97M-V_bond_orders": [0.62, 0.63]}], "ωB97M-V_charges_e": {"Te": 2.9, "F, on average": -0.63, "OH, on average": -0.46, "O": -1.08}, "most_positive_proton": {"on": "O", "ωB97M-V_charge_e": 0.419, "B3LYP-D4_bond_length_Å": 0.975}, "ωB97M-V_levels_eV": {"highest filled": -10.982, "lowest empty": -0.581}, "ωB97M-V_dipole_D": 7.44, "ωB97M-V_SMD_solvation_energy_kJ_per_mol": -269.0, "CCSD_T1_diagnostic": 0.016, "B3LYP-D4_zero_point_energy_kJ_per_mol": 93.0, "symmetry_number": 1, "searched": {"relaxations by the learned potential": 352, "constitutions ranked by DFT": 8, "forms that DFT began to relax": 9}, "B3LYP-D4_harmonic_wavenumbers_cm⁻¹": "159 169 180 200 244 257 266 279 288 307 323 484 493 524 566 579 764 1002 1038 3714 3721", "B3LYP-D4_atoms_Å": "Te 0.000 0.000 0.000; F -0.062 0.926 1.747; F -1.400 1.257 -0.593; F 1.097 -1.368 0.875; O -0.085 -1.027 -1.670; O -1.473 -1.081 0.733; O 1.407 1.029 -0.560; H -0.793 -1.696 -1.621; H -2.312 -0.602 0.592", "its_clusters_with_outer_waters": [{"hydrogen_bonds_given_to_the_outer_waters": 2, "hydrogen_bonds_taken_from_them": 5, "ωB97M-V_charge_on_them_e": -0.08, "B3LYP-D4_bonds_to_the_centre_Å": {"F": [1.953, 1.96, 1.977], "O": [1.85], "OH": [1.94, 1.954]}, "ωB97M-V_chemical_potential_less_that_with_no_outer_waters_kJ_per_mol": 1.0}], "the_first_cluster's_B3LYP-D4_atoms_Å": "Te 0.000 0.000 0.000; F 0.167 1.125 1.617; F -1.559 1.084 -0.486; F 1.414 -1.114 0.759; O -0.186 -1.225 -1.511; O -1.186 -1.065 1.105; O 1.184 1.117 -0.880; H -1.136 -1.528 -1.733; H -2.167 -0.967 0.822; O 0.860 -3.809 -1.229; H 0.541 -4.292 -2.006; H 0.578 -2.880 -1.379; O -0.931 -3.875 0.945; H -0.946 -2.904 1.082; H -0.295 -3.988 0.204; O 3.292 -0.167 -2.005; H 2.508 0.306 -1.623; H 3.714 0.478 -2.590; O -4.038 0.098 -2.073; H -3.526 0.847 -2.480; H -4.915 0.121 -2.482; O -2.610 2.112 -3.222; H -1.622 2.021 -3.246; H -2.871 2.269 -4.142; O -3.404 -3.699 -0.361; H -3.097 -3.288 -1.199; H -2.565 -3.873 0.128; O -2.456 -2.093 -2.403; H -2.200 -2.239 -3.347; H -3.084 -1.328 -2.393; O -1.443 -2.430 -4.925; H -1.944 -2.007 -5.639; H -0.670 -1.837 -4.764; O 0.594 -0.770 -4.102; H 1.525 -0.991 -4.256; H 0.445 -0.927 -3.139; O 0.125 1.907 -3.317; H 0.477 1.722 -2.414; H 0.303 1.066 -3.789; O 4.775 -0.872 0.221; H 5.711 -0.743 0.006; H 4.290 -0.606 -0.597; O -3.701 -1.052 0.481; H -3.853 -0.575 -0.365; H -3.743 -2.009 0.238"}], "run_times": ["a search by a learned potential (OrbMol-v2, with a cheap continuum), with single points by B3LYP-D4 in C-PCM water in PySCF, 4 runs (2 to 13 atoms): 18 to 106 s each on 8 vCPUs (AMD EPYC).", "relaxation of the likeliest forms by B3LYP-D4 in C-PCM water, in PySCF, 4 runs (2 to 10 atoms): 16 to 269 s each on 4 vCPUs (AMD EPYC).", "a search by a learned potential (OrbMol-v2, with a cheap continuum), with single points and forces by B3LYP-D4 in C-PCM water in PySCF, 2 runs (12 to 13 atoms): 104 to 126 s each on 8 vCPUs (AMD EPYC).", "relaxation of the likeliest forms by B3LYP-D4 in C-PCM water, in PySCF (13 atoms): 48 s on 8 vCPUs (Intel Xeon).", "vibrations by B3LYP-D4 in C-PCM water, in PySCF, 4 runs (2 to 10 atoms): 5 to 210 s each on 4 vCPUs (AMD EPYC, Intel Xeon).", "def2-TZVPD single points in PySCF, in four functionals in SMD water, and in ωB97M-V also in C-PCM and a vacuum, 10 runs (2 to 10 atoms): 9 to 293 s each on 4 vCPUs (AMD EPYC).", "a search of outer waters by a learned potential (OrbMol-v2, with a cheap continuum), 5 runs (38 to 46 atoms): 374 to 881 s each on 32 vCPUs (AMD EPYC, Intel Xeon).", "relaxation with outer waters by B3LYP-D4 in C-PCM water, in PySCF, 5 runs (38 to 46 atoms): 313 to 777 s each on 16 vCPUs (AMD EPYC, Intel Xeon).", "vibrations with outer waters by B3LYP-D4 in C-PCM water, in PySCF, 7 runs (38 to 46 atoms): 856 to 1,475 s each on 32 vCPUs (AMD EPYC, Intel Xeon).", "def2-TZVPD single points in PySCF, in three functionals in SMD water, 2 runs (45 to 46 atoms): 931 to 1,016 s each on 16 vCPUs (AMD EPYC).", "def2-TZVPD single points in PySCF, in three functionals in SMD water, 3 runs (38 atoms): 551 to 857 s each on 8 vCPUs (AMD EPYC, Intel Xeon)."]}